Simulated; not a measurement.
{"formula": "YMgAg", "space_group": "P-62m", "property": "dilute substitutional solute", "of": {"solute": "Al"}, "method": {"name": "r²SCAN supercell, relaxed in a fixed cell and corrected for its strain", "program": "dft", "known_error": "In pure non-magnetic metals, plain r²SCAN missed 22 measured heats of solution by 0.13 eV on average and up to 0.5, 32 changes of volume by 0.6 Å³ and up to 3.8, with transition metals' the worst, and 18 bindings with a vacancy by 0.07 eV and up to 0.2, and all three heats at saturation were 0.3 to 0.7 eV too high; no compound was checked."}, "notes": ["One atom of Al took the place of one of Ag or Mg or Y in a supercell of 54 atoms that repeats every 11.3 Å, and the atoms were relaxed in the fixed cell. Each of four unlike sites was calculated.", "An element's sites are numbered in the order in which the structure lists them."], "values": {"replaces": "Ag", "site": ["Ag", "2d", "1/3", "2/3", 0.5], "heat_of_solution_from_its_element_eV": -0.91, "chemical_potential_of_the_replaced_atom_for_that_heat_from_its_element_eV": -0.63, "replaces_at_saturation": "Mg", "heat_of_solution_at_saturation_eV": 0.06, "change_of_volume_Å3_per_solute_atom": 1.2}, "structure": {"cell": {"a": 7.633, "c": 4.187}, "sites": [["Y", "3f", 0.4136, 0, 0], ["Mg", "3g", 0.7563, 0, 0.5], ["Ag", "1a", 0, 0, 0], ["Ag", "2d", "1/3", "2/3", 0.5]], "relaxed_in": "r²SCAN", "starting_structure": "a measured one from the Crystallography Open Database"}, "ground_state": {"method": "r²SCAN", "program": "dft", "energy_above_hull_meV_per_atom": 0, "magnetic_order": "none"}, "notes_on_the_results": {"notes": ["Its heat of solution on Ag2 is −0.91 eV, counted from fcc Al (space group Fm-3m), so dissolving it gives off heat. That is for the growth of the host that favours the solute most, with a chemical potential, counted from the element at 0 K, of −0.63 eV for Ag, in equilibrium with solid YMg from the Materials Project. The heat would be −0.70 eV on Mg, −0.56 eV on Ag1 and 0.62 eV on Y, in the growth that favours each. So those differences needn't be site preferences. The Al prefers the site of Ag2 to that of Mg by 0.21 eV where the host is grown poorest in Ag, the site of Ag2 to that of Mg by 0.22 eV where it is poorest in Mg, and the site of Mg to that of Ag2 by under 0.01 eV where it is poorest in Y. At saturation the heat on Mg is 0.06 eV, with chemical potentials, counted from the elements at 0 K, of −0.70 eV for Al and −0.14 eV for Mg, in equilibrium with solid YAgAl (structure by analogy). That heat depends on how stable solid YAgAl really is, for which only a predicted structure was used. The higher the heat at saturation, the less dissolves.", "With the Al on Ag2, relaxing moves the nearest atoms: 3 Mg by 0.03 Å inwards; 6 Y by 0.02 Å outwards. The Al stays on the site, and as nearest neighbours has 3 Mg at 2.91 Å and 6 Y at 3.13 Å. By the cell's stress and the host's bulk modulus, each atom of Al would swell the crystal by 1.2 Å³, or 5% of a mean atom's volume. This state has no moments, and no run started with one on the solute.", "On Mg the Al would change the volume by −7.3 Å³, and has 4 Ag at 2.73 to 2.90 Å, 2 Mg at 3.20 Å and 2 Y at 3.28 Å. On Ag1 it would change the volume by +1.8 Å³, and has 6 Mg at 2.82 Å and 3 Y at 3.16 Å. On Y it would change the volume by −15.7 Å³, and has 5 Ag at 2.94 to 3.00 Å and 6 Mg at 3.33 Å.", "No site between the atoms was calculated. Each cell was relaxed again after the Al had been pushed 0.3 Å off its place, so that no symmetry could hold it. That gained no more than 0.02 eV. A lower form may still have been missed. Zero-point motion and the entropy of vibrations are left out."]}, "run_times": {"this_property": ["Choice of a supercell: 4 s on 16 vCPUs (AMD EPYC).", "r²SCAN single point, 3 runs (9 atoms, 750 k-points): 35 to 39 s each on 4 vCPUs (AMD EPYC), summing to 1.8 min.", "r²SCAN single point, 8 runs (54 atoms): from 71 s (5×5×5 k-mesh) to 4.8 min (3×3×3 k-mesh, spin-polarised) on 16 vCPUs (AMD EPYC), summing to 20 min.", "r²SCAN relaxation in a fixed cell, 12 runs (54 atoms, 3×3×3 k-mesh): from 38 s (3 steps) to 1.7 min (5 steps) on 16 vCPUs (AMD EPYC), summing to 13 min.", "Together these used 9.0 vCPU-hours.", "Its runs, timed or not, include those on the perfect crystal, but not any shared ones behind its elements' energies and its competing phases."]}}